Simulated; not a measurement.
{"formula": "BaRuO5", "space_group": "R-3c", "property": "effective masses", "method": {"name": "r²SCAN without spin–orbit coupling or phonons, as the bare bands' conductivity masses, averaged over each edge's carriers at 300 K", "program": "The DFT code and BoltzTraP2 26.3.1"}, "notes": ["A carrier's mass is the harmonic mean over directions.", "The distance to the next band is the least at one k-point, among the states within 0.1 eV of the edge.", "A density-of-states mass gives the effective density of states at 300 K, and can lie under the conductivity mass where a band isn't parabolic.", "Values are capped at 50 mₑ. A heavier mass is only rough, and the interpolation's noise can make it far too light.", "Coordinates of k are in the reciprocal axes of the conventional cell.", "The remaining notes are on the crystal's structure and ground state.", "The gap in r²SCAN is typically 20 to 30% too narrow, by our tests."], "caution": "Some of these results are doubtful; see the notes after them.", "values": {"electron_mass_mₑ": 6.0, "electron_masses_by_direction_mₑ": {"in the ab plane": 7.3, "along c": 4.4}, "electron_density_of_states_mass_mₑ": 4.4, "effective_density_of_conduction_states_at_300_K_per_cm3": 2.3e+20, "conduction_bottom_at": "Γ", "distance_to_the_next_conduction_band_eV": 0.0, "hole_mass_mₑ": 4.1, "hole_masses_by_direction_mₑ": {"in the ab plane": 2.7, "along c": "over 50"}, "hole_density_of_states_mass_mₑ": 12, "effective_density_of_valence_states_at_300_K_per_cm3": 9.9e+20, "valence_top_at": "near k = (0.34, 0.33, 0)", "distance_to_the_next_valence_band_eV": 0.0}, "structure": {"cell": {"a": 9.617, "c": 26.03}, "sites": [["Ba", "6b", 0, 0, 0], ["Ba", "12c", 0, 0, 0.1633], ["Ru", "18e", 0.355, 0, 0.25], ["O", "18e", 0.1723, 0, 0.25], ["O", "36f", 0.0036, 0.4444, 0.3092], ["O", "36f", 0.0843, 0.2016, 0.9173]], "relaxed_in": "r²SCAN", "starting_structure": "a calculated one from the Materials Project"}, "ground_state": {"method": "r²SCAN", "program": "dft", "energy_above_hull_meV_per_atom": 126, "magnetic_order": "none"}, "notes_on_the_results": {"notes": ["Holes, whose edge lies at a point near k = (0.34, 0.33, 0): 2.72 mₑ in the ab plane and 500 along c, with a harmonic mean of 4.06. Their density-of-states mass, with all bands and valleys, is 11.6 mₑ. Two bands meet at the edge.", "The gap of these bands, 1.20 eV, is well under HSE06's with spin–orbit coupling, 2.07, but HSE06 can overstate the gaps of such compounds, so either may be the nearer."], "on_the_method": {"known_error": "We have no test on bands as narrow as its electrons' and holes', whose masses depend strongly on the functional, and whose real carriers often hop as small polarons."}}, "run_times": {"this_property": ["r²SCAN single point with band energies, 4 runs (42 atoms, 16 k-points): from 17 s (bands at 16 k-points) to 1.8 min (bands at 320 k-points) on 16 vCPUs (AMD EPYC), summing to 4.7 min.", "r²SCAN single point with band energies, 2 runs (42 atoms, 16 k-points): 20 s (bands at 3 k-points) and 21 s (bands at 1 k-point) on 4 vCPUs (AMD EPYC).", "BoltzTraP2, band interpolation and Boltzmann transport (42 atoms, 24 bands, 101 irreducible k-points): 7 s on 4 vCPUs (AMD EPYC).", "Together these used 78 vCPU-minutes."]}}